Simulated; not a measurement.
{"formula": "RhAsO4", "space_group": "I4_1md", "property": "phonon spectrum", "method": {"name": "harmonic phonons by finite displacements in r²SCAN", "program": "The DFT code for the forces and phonopy 4.13 for the interpolation, with our own scripts for the force constants and sums", "known_error": "In our tests of r²SCAN on insulators without moments, the highest optical frequency at Γ, without any longitudinal shift, was typically 1.3% from the measured one (91 crystals) and the entropy at 298 K 1.2% (62), with nine in ten within about 6 and 4%, but one soft polar mode was 30% too low."}, "notes": ["The force constants are from frozen waves at 4 distinct wavevectors, on a superlattice that is at least 10 Å across.", "The sums over the modes are given whether or not the crystal survives to each temperature, and leave out anharmonicity and thermal expansion.", "An instability between the calculated wavevectors could be missed, as could a weak one to a uniform strain.", "The Debye temperature is that of a Debye spectrum with the same mean frequency, and can lie far from the usual one, which rests on the sound waves.", "Wavevectors q are in the reciprocal axes of the conventional cell."], "caution": "Some of these results are doubtful; see the notes after them.", "values": {"has_imaginary_modes": null, "highest_frequency_cm-1": 852, "optical_frequencies_at_gamma_cm-1": [18, 142, 142, 205, 205, 223, 230, 276, 276, 282, 286, 286, 316, 316, 359, 398, 401, 496, 496, 498, 565, 604, 604, 616, 618, 618, 640, 708, 710, 715, 715, 848, 852], "frequencies_at_zone_boundary_cm-1": {"q = (0, 0, 1)": [111, 111, 154, 154, 160, 160, 194, 194, 230, 230, 257, 257, 271, 271, 313, 313, 336, 336, 391, 391, 503, 503, 552, 552, 595, 595, 619, 619, 642, 642, 713, 713, 714, 714, 849, 849], "q = (1/2, 0, 1/2)": [114, 134, 136, 177, 181, 190, 202, 213, 236, 238, 261, 264, 285, 300, 307, 316, 329, 331, 338, 363, 491, 508, 562, 566, 571, 594, 629, 638, 661, 681, 684, 695, 702, 758, 821, 850], "q = (1/2, 1/2, 0)": [149, 149, 152, 152, 171, 171, 221, 221, 224, 224, 246, 246, 267, 267, 299, 299, 353, 353, 409, 409, 496, 496, 547, 547, 594, 594, 625, 625, 662, 662, 696, 696, 768, 768, 823, 823]}, "dispersion_cm-1": {"(ζ, 0, 0)": {"ζ = 0": [0, 0, 0, 18, 142, 142, 205, 205, 223, 230, 276, 276, 282, 286, 286, 316, 316, 359, 398, 401, 496, 496, 498, 565, 604, 604, 616, 618, 618, 640, 708, 710, 715, 715, 848, 852], "ζ = 1/2*": [71, 100, 143, 152, 167, 195, 203, 208, 225, 231, 235, 258, 271, 279, 303, 319, 340, 346, 397, 410, 482, 501, 539, 560, 596, 597, 608, 616, 646, 663, 696, 709, 715, 768, 822, 850], "ζ = 1": [111, 111, 154, 154, 160, 160, 194, 194, 230, 230, 257, 257, 271, 271, 313, 313, 336, 336, 391, 391, 503, 503, 552, 552, 595, 595, 619, 619, 642, 642, 713, 713, 714, 714, 849, 849]}, "(ζ, ζ, 0)": {"ζ = 0": [0, 0, 0, 18, 142, 142, 205, 205, 223, 230, 276, 276, 282, 286, 286, 316, 316, 359, 398, 401, 496, 496, 498, 565, 604, 604, 616, 618, 618, 640, 708, 710, 715, 715, 848, 852], "ζ = 1/4*": [71, 85, 107, 132, 151, 188, 205, 210, 212, 239, 254, 263, 283, 287, 302, 305, 325, 353, 406, 407, 478, 502, 530, 558, 598, 598, 607, 623, 644, 655, 701, 707, 732, 741, 836, 844], "ζ = 1/2": [149, 149, 152, 152, 171, 171, 221, 221, 224, 224, 246, 246, 267, 267, 299, 299, 353, 353, 409, 409, 496, 496, 547, 547, 594, 594, 625, 625, 662, 662, 696, 696, 768, 768, 823, 823]}, "(0, 0, ζ)": {"ζ = 0": [0, 0, 0, 18, 142, 142, 205, 205, 223, 230, 276, 276, 282, 286, 286, 316, 316, 359, 398, 401, 496, 496, 498, 565, 604, 604, 616, 618, 618, 640, 708, 710, 715, 715, 848, 852], "ζ = 1/2*": [102, 102, 157, 157, 157, 203, 203, 204, 236, 236, 249, 271, 272, 272, 293, 306, 325, 350, 350, 354, 509, 509, 550, 564, 564, 582, 640, 640, 649, 670, 696, 701, 701, 701, 848, 851], "ζ = 1": [111, 111, 154, 154, 160, 160, 194, 194, 230, 230, 257, 257, 271, 271, 313, 313, 336, 336, 391, 391, 503, 503, 552, 552, 595, 595, 619, 619, 642, 642, 713, 713, 714, 714, 849, 849]}}, "density_of_states": {"bin_width_cm-1": 50, "percent_of_modes": [0, 1, 6, 9, 13, 10, 9, 5, 1, 3, 4, 10, 7, 8, 6, 2, 5, 0]}, "mean_frequency_cm-1": 424, "mean_frequency_by_element_cm-1": {"Rh": 277, "As": 273, "O": 499}, "debye_temperature_of_the_mean_frequency_K": 814, "widest_gap_cm-1": 67, "branch_groups": [{"branches": 20, "range_cm-1": [0, 411], "kinetic_energy_percent": {"O": 46, "Rh": 27, "As": 27}}, {"branches": 14, "range_cm-1": [478, 769], "kinetic_energy_percent": {"O": 92}}, {"branches": 2, "range_cm-1": [821, 852], "kinetic_energy_percent": {"O": 98}}], "zero_point_energy_meV_per_atom": 78.9, "vibrational_free_energy_meV_per_atom": {"50 K": 79, "100 K": 78, "200 K": 72, "298 K": 59, "600 K": -14, "1000 K": -164}, "vibrational_entropy_J_per_K_mol_atoms": {"50 K": 0.5, "100 K": 2.9, "200 K": 9.5, "298 K": 15.6, "600 K": 29.8, "1000 K": 41.7}, "isochoric_heat_capacity_J_per_K_mol_atoms": {"50 K": 1.5, "100 K": 6.0, "200 K": 13.1, "298 K": 17.5, "600 K": 22.5, "1000 K": 24.0}, "isochoric_specific_heat_at_298_K_J_per_g_K": 0.434, "mean_on_site_force_constant_N_per_m": {"Rh": 586, "As": 422, "O": 278}, "rms_displacement_along_one_axis_at_298_K_Å": null, "rms_displacement_along_one_axis_at_0_K_Å": null, "rms_displacement_by_axis_at_298_K_Å": null}, "structure": {"cell": {"a": 6.349, "c": 5.949}, "sites": [["Rh", "4a", 0, 0, 0], ["As", "4a", 0, 0, 0.4879], ["O", "8b", 0, 0.1876, 0.2619], ["O", "8b", 0, 0.1899, 0.7242]], "relaxed_in": "r²SCAN", "starting_structure": "a calculated one from the Materials Project"}, "ground_state": {"method": "r²SCAN", "program": "dft", "energy_above_hull_meV_per_atom": 0, "magnetic_order": "none"}, "notes_on_the_results": {"notes": ["With so small a gap the electrons are smeared by 0.15 eV, as a metal's are, which can put some of them across it.", "The band gap in r²SCAN is too small for Born charges, so the LO–TO splitting is left out near Γ, and the top of each band of modes may be too low. So may the highest frequency, and any gap between the bands may be too wide or not be real.", "No mode is imaginary at the wavevectors that were calculated. Between them the interpolation dips to 25i cm⁻¹ in a few modes, which is probably its own error.", "The mode of 18 cm⁻¹ at Γ is within the calculation's noise of zero, and so might be imaginary.", "The zone's boundary is listed only where a wave doubles the cell. The softest mode there has 79% of its kinetic energy on As and 13% on Rh, and moves the atoms mostly perpendicular to c. As moves furthest.", "The displacements are unsettled and may be far off, and the sums at 50 to 200 K are less sure than the rest, since they rest on the longest waves, which the interpolation makes too soft.", "The dispersion's lines are in the reciprocal axes of the conventional cell, and run from Γ up to the wave that doubles the primitive cell. A point with * is interpolated, which is least sure for the lowest branches, and can make a real mode imaginary. Here the interpolation may well make the lowest modes too soft. Without the LO–TO splitting, its longitudinal modes may be too low at ζ = 0, and any interpolated point is less sure.", "The remaining notes are on the crystal's structure and ground state.", "In r²SCAN, a gap as narrow as this crystal's is often half the real one, or less."]}, "run_times": {"this_property": ["r²SCAN single point (12 atoms, 8×8×8 k-mesh): 22 s on 4 vCPUs (AMD EPYC).", "r²SCAN single point, 49 runs: from 17 s (12 atoms, 8×8×8 k-mesh) to 56 s (24 atoms, 256 k-points) on 16 vCPUs (AMD EPYC), summing to 28 min.", "phonopy, phonon spectrum and thermal properties from given force constants (12 atoms): 2 s on 4 vCPUs (AMD EPYC).", "phonopy, phonon density of states from given force constants (12 atoms): 2 s on 4 vCPUs (AMD EPYC).", "phonopy, phonon dispersion from given force constants (12 atoms): 2 s on 4 vCPUs (AMD EPYC).", "Together these used 7.4 vCPU-hours."]}}